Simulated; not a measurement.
{"series": "Knocking atoms off Pt(111), with a quarter layer of O in fcc hollows (2×2), along the normal", "what_changes": "the kicked atoms", "about": "These values are gathered from the members' own records, and the series may have further members that aren't given here. A pair of members is compared in the methods that have both. The methods disagree on it if two put it in opposite orders, each by more than any stated margin, and it's otherwise too close to tell if one is within that margin. Signs are counted likewise. A percentage is null where the mean size is within the margin. Agreement between methods doesn't show that they're right.", "quantities": [{"quantity": "the least kick that takes it off, in eV", "methods_and_checks": ["Molecular dynamics in r²SCAN in VASP, on few k-points, with each threshold found to within 3%. Where surfaces are compared, each has one site, chosen for its few bonds to the host, and beside a foreign atom if any is. It needn't be the easiest site. A group's atoms all get the same velocity, and the threshold for a recoil of just one of them could be quite different. A sample was searched again in other functionals. Three thresholds in r²SCAN were checked against electron-beam damage. A threshold's largest part is the energy to free an atom, which was checked by 24 elements' cohesive energies, without zero-point or spin–orbit terms. In r²SCAN those are a mean of 0.36 eV (6%) off, and the differences between elements 0.51 eV (25%), of which 94% have the right sign. The three thresholds meet the marks that were set beforehand, but those differences miss theirs, of 20%, so a comparison between elemental solids is rough."], "members": [{"member": "O from atom 64, with 3 bonds to Pt", "r²SCAN": 4.31}, {"member": "Pt from atom 48, with 10 bonds to O and Pt", "note": "It probably has to squeeze past another atom.", "r²SCAN": 8.08}, {"member": "PtO from atom 48, with 11 bonds to Pt", "note": "Pt leaves.", "r²SCAN": 7.4}]}, {"quantity": "the frozen removal energy, in eV", "methods_and_checks": ["In VASP, on few k-points. The energy to take the kicked atoms far away with every atom frozen, theirs and the slab's, as single points on the r²SCAN structure. The slab and the free atoms are each neutral, and each the lowest that a few starting spins led to. The other methods start from r²SCAN's electronic states, and only rVV10 has long-range dispersion. Nothing relaxes, so it's more than a desorption energy. It can't be measured."], "members": [{"member": "O from atom 64, with 3 bonds to Pt", "r²SCAN": 4.28, "r²SCAN+rVV10": 4.4, "PBEsol": 5.0, "RPBE": 3.82}, {"member": "Pt from atom 48, with 10 bonds to O and Pt", "r²SCAN": 6.96, "r²SCAN+rVV10": 7.4, "PBEsol": 7.9, "RPBE": 5.6}, {"member": "PtO from atom 48, with 11 bonds to Pt", "r²SCAN": 7.6, "r²SCAN+rVV10": 8.13, "PBEsol": 8.42, "RPBE": 5.82}], "agreement": {"margin": 0.1, "all methods": {"on_each_member's_sign": {"agree": 3, "disagree": 0}, "on_each_pair's_order": {"agree": 3, "disagree": 0}}, "r²SCAN+rVV10 against r²SCAN": {"on_each_member's_sign": {"agree": 3, "disagree": 0}, "on_each_pair's_order": {"agree": 3, "disagree": 0}, "mean_difference": 0.363, "mean_absolute_difference_as_percent_of_the_mean_size": 5.8, "mean_absolute_difference_in_changes_between_members_as_percent_of_their_mean_size": 12.3}, "PBEsol against r²SCAN": {"on_each_member's_sign": {"agree": 3, "disagree": 0}, "on_each_pair's_order": {"agree": 3, "disagree": 0}, "mean_difference": 0.827, "mean_absolute_difference_as_percent_of_the_mean_size": 13.2, "mean_absolute_difference_in_changes_between_members_as_percent_of_their_mean_size": 6.6}, "RPBE against r²SCAN": {"on_each_member's_sign": {"agree": 3, "disagree": 0}, "on_each_pair's_order": {"agree": 3, "disagree": 0}, "mean_difference": -1.2, "mean_absolute_difference_as_percent_of_the_mean_size": 19.1, "mean_absolute_difference_in_changes_between_members_as_percent_of_their_mean_size": 39.8}}}]}